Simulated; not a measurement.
{"material": "K(110) on GaN(10−10) (wurtzite structure)", "family": "metal films on covalent crystals", "design": {"metal": "K(110)", "substrate": "GaN(10-10)"}, "interface": "K(110) on GaN(10−10) (wurtzite structure)", "metal_structure": "bcc", "model": "A clean film on a clean face, at 0 K. It is strained to a common cell with at least six of its atoms to a layer, and never to a smaller one or a multiple of that, even where the two lattices match, so it usually meets the face at many different sites. The work of adhesion is the work to part them, or twice the metal's surface energy if that is less. The contact angle follows from it by the Young–Dupré equation.", "method": "r²SCAN+rVV10 with PAW at 450 eV, in the DFT code. The learned potential PET-MAD searched for the face's reconstruction and the film's placing, and DFT relaxed the lowest that it found, with the ceramic's lower half held and the film's outer layers rigid. There is no dipole correction. Each material's crystal and surface energy, and an insulator's band edges, were calculated once beforehand, and aren't among this design's timed runs.", "check_against_measurements": {"summary": "This method failed its check. The work of adhesion was compared with published wetting, mostly read at second hand. Nearly all is of liquid drops, whose works were divided by 0.78, the median ratio of the liquids' measured tensions to the calculated surface energies. On 27 pairs, changes were 0.65 J/m² off, where 0.45 was allowed and predicting none gives 0.61, and the values were 0.7 J/m² too high on average, perhaps because the measured faces were oxidised. Changes of metal on one crystal were 0.44 off, against 0.70, and changes of crystal 0.92, against 0.36. The angle was not scored, and the height and the barrier are unchecked. Only six of the listed crystals were compared, and no film of Sb, Bi or a compound.", "properties": {}}, "warnings": ["A barrier below about 1 eV may be no barrier at all, since r²SCAN's Fermi level stops near its own conduction edge, which lies up to 0.8 eV below HSE06's."], "caution": "Some of these results are doubtful; see the notes after them.", "work_of_adhesion_J_per_m2": 0.26, "work_to_part_J_per_m2": 0.9, "work_to_part_before_sides_relax_J_per_m2": 1.43, "work_to_part_by_PET_MAD_J_per_m2": 0.84, "contact_angle_degrees": 0, "metal_surface_energy_J_per_m2": 0.13, "ceramic_surface_energy_mean_of_both_faces_J_per_m2": 2.07, "first_layer_above_highest_ceramic_atom_angstrom": 2.05, "first_layer_to_nearest_ceramic_atom": {"K–Ga": {"least_angstrom": 3.1, "mean_angstrom": 3.24}, "K–N": {"least_angstrom": 2.65, "mean_angstrom": 2.73}}, "in_the_top_angstrom_of_a_cell_of_the_bare_face": "2 N and 2 Ga", "area_angstrom2": 115.0, "film_principal_strains": [-0.0115, -0.0243], "angle_as_laid_between_film_shortest_in_plane_bond_and_face_shortest_repeat_degrees": 34.9, "k_mesh": [5, 1, 1], "electron_barrier_with_HSE06_edges_eV": 0.72, "ceramic_HSE06_gap_on_its_mesh_eV": 3.25, "barrier_range_over_the_middle_atoms_eV": 0.46, "barrier_definition": "The bulk's HSE06 conduction edge, lined up on the electrostatic potential at the slab's middle atoms, less the slab's r²SCAN+rVV10 Fermi level. The range is the span of those atoms' line-ups. That span is between single sites of a thin, relaxed slab, and isn't the mean's error. In 173 test designs the innermost atoms alone moved the mean by at most about 0.25 eV.", "bulk_HSE06_and_r2SCAN_edges_seconds_on_16_CPUs": 12, "structure_relaxed_by_PET_MAD": {"cell_angstrom": [[0.0, 5.173, 0.0], [-22.234, 0.0, 0.0], [0.0, 0.0, 31.277]], "elements": ["Ga", "Ga", "Ga", "Ga", "Ga", "Ga", "Ga", "N", "N", "N", "N", "N", "N", "N", "Ga", "Ga", "Ga", "Ga", "Ga", "Ga", "Ga", "N", "N", "N", "N", "N", "N", "N", "Ga", "Ga", "Ga", "Ga", "Ga", "Ga", "Ga", "N", "N", "N", "N", "N", "N", "N", "Ga", "Ga", "Ga", "Ga", "Ga", "Ga", "Ga", "N", "N", "N", "N", "N", "N", "N", "Ga", "Ga", "Ga", "Ga", "Ga", "Ga", "Ga", "N", "N", "N", "N", "N", "N", "N", "Ga", "Ga", "Ga", "Ga", "Ga", "Ga", "Ga", "N", "N", "N", "N", "N", "N", "N", "K", "K", "K", "K", "K", "K", "K", "K", "K", "K", "K", "K", "K", "K", "K", "K", "K", "K", "K", "K", "K", "K", "K", "K"], "positions_angstrom": [[-19.058, 0.158, 5.717], [-15.882, 0.158, 5.717], [-12.706, 0.158, 5.717], [-9.53, 0.158, 5.717], [-6.354, 0.158, 5.717], [-3.177, 0.158, 5.717], [-0.001, 0.158, 5.717], [-19.059, 1.953, 5.5], [-15.883, 1.953, 5.5], [-12.707, 1.953, 5.5], [-9.53, 1.953, 5.5], [-6.354, 1.953, 5.5], [-3.178, 1.953, 5.5], [-0.002, 1.953, 5.5], [-17.471, 2.57, 6.298], [-14.295, 2.57, 6.298], [-11.118, 2.57, 6.298], [-7.942, 2.57, 6.298], [-4.766, 2.57, 6.298], [-1.59, 2.57, 6.298], [-20.647, 2.57, 6.298], [-17.47, 4.512, 6.34], [-14.294, 4.512, 6.34], [-11.118, 4.512, 6.34], [-7.942, 4.512, 6.34], [-4.765, 4.512, 6.34], [-1.589, 4.512, 6.34], [-20.647, 4.512, 6.34], [-17.469, 0.008, 8.232], [-14.293, 0.008, 8.232], [-11.117, 0.008, 8.232], [-7.941, 0.008, 8.232], [-4.764, 0.008, 8.232], [-1.588, 0.008, 8.232], [-20.646, 0.008, 8.232], [-17.469, 1.957, 8.232], [-14.293, 1.957, 8.232], [-11.117, 1.957, 8.232], [-7.941, 1.957, 8.232], [-4.764, 1.957, 8.232], [-1.588, 1.957, 8.232], [-20.646, 1.957, 8.232], [-19.041, 2.597, 9.106], [-15.902, 2.591, 9.098], [-12.705, 2.604, 9.054], [-9.508, 2.593, 9.097], [-6.369, 2.597, 9.097], [-3.18, 2.606, 9.054], [0.004, 2.601, 9.057], [-19.061, 4.548, 9.139], [-15.877, 4.541, 9.136], [-12.705, 4.549, 9.16], [-9.534, 4.542, 9.138], [-6.354, 4.545, 9.127], [-3.174, 4.549, 9.143], [0.0, 4.544, 9.137], [-19.032, 5.19, 11.014], [-15.918, 5.171, 11.001], [-12.706, 5.19, 11.043], [-9.498, 5.175, 11.004], [-6.386, 5.184, 11.0], [-3.192, 5.185, 11.034], [0.016, 5.18, 11.004], [-19.042, 1.962, 11.002], [-15.912, 1.947, 11.004], [-12.704, 1.959, 11.024], [-9.496, 1.951, 11.008], [-6.378, 1.954, 10.992], [-3.175, 1.951, 11.004], [-0.004, 1.949, 11.02], [-17.484, 2.668, 12.01], [-14.331, 2.757, 11.571], [-11.078, 2.756, 11.573], [-7.92, 2.68, 11.995], [-4.788, 2.75, 11.572], [-1.596, 2.773, 11.599], [-20.627, 2.752, 11.611], [-17.475, 4.589, 11.951], [-14.3, 4.568, 11.962], [-11.113, 4.568, 11.965], [-7.936, 4.592, 11.95], [-4.778, 4.559, 11.896], [-1.585, 4.58, 11.892], [-20.653, 4.572, 11.944], [-19.17, 4.773, 14.205], [-15.905, 5.544, 14.096], [-28.216, 4.917, 14.216], [-23.021, 5.424, 14.265], [-34.926, 4.055, 14.286], [-31.656, 5.477, 14.111], [-20.158, 6.376, 18.215], [-16.419, 3.493, 18.142], [-27.566, 6.375, 18.286], [-23.874, 3.532, 18.177], [-34.976, 6.242, 18.207], [-31.272, 3.486, 18.113], [-20.094, 3.62, 22.028], [-16.389, 6.206, 22.028], [-27.506, 3.62, 22.028], [-23.8, 6.206, 22.028], [-34.917, 3.62, 22.028], [-31.211, 6.206, 22.028], [-20.094, 6.206, 25.777], [-16.389, 3.62, 25.777], [-27.506, 6.206, 25.777], [-23.8, 3.62, 25.777], [-34.917, 6.206, 25.777], [-31.211, 3.62, 25.777]]}, "structure_relaxed_by_DFT": {"cell_angstrom": [[0.0, 5.173, 0.0], [-22.234, 0.0, 0.0], [0.0, 0.0, 31.277]], "elements": ["Ga", "Ga", "Ga", "Ga", "Ga", "Ga", "Ga", "N", "N", "N", "N", "N", "N", "N", "Ga", "Ga", "Ga", "Ga", "Ga", "Ga", "Ga", "N", "N", "N", "N", "N", "N", "N", "Ga", "Ga", "Ga", "Ga", "Ga", "Ga", "Ga", "N", "N", "N", "N", "N", "N", "N", "Ga", "Ga", "Ga", "Ga", "Ga", "Ga", "Ga", "N", "N", "N", "N", "N", "N", "N", "Ga", "Ga", "Ga", "Ga", "Ga", "Ga", "Ga", "N", "N", "N", "N", "N", "N", "N", "Ga", "Ga", "Ga", "Ga", "Ga", "Ga", "Ga", "N", "N", "N", "N", "N", "N", "N", "K", "K", "K", "K", "K", "K", "K", "K", "K", "K", "K", "K", "K", "K", "K", "K", "K", "K", "K", "K", "K", "K", "K", "K"], "positions_angstrom": [[-19.058, 0.158, 5.717], [-15.882, 0.158, 5.717], [-12.706, 0.158, 5.717], [-9.53, 0.158, 5.717], [-6.354, 0.158, 5.717], [-3.177, 0.158, 5.717], [-0.001, 0.158, 5.717], [-19.059, 1.953, 5.5], [-15.883, 1.953, 5.5], [-12.707, 1.953, 5.5], [-9.53, 1.953, 5.5], [-6.354, 1.953, 5.5], [-3.178, 1.953, 5.5], [-0.002, 1.953, 5.5], [-17.471, 2.57, 6.298], [-14.295, 2.57, 6.298], [-11.118, 2.57, 6.298], [-7.942, 2.57, 6.298], [-4.766, 2.57, 6.298], [-1.59, 2.57, 6.298], [-20.647, 2.57, 6.298], [-17.47, 4.512, 6.34], [-14.294, 4.512, 6.34], [-11.118, 4.512, 6.34], [-7.942, 4.512, 6.34], [-4.765, 4.512, 6.34], [-1.589, 4.512, 6.34], [-20.647, 4.512, 6.34], [-17.469, 0.008, 8.232], [-14.293, 0.008, 8.232], [-11.117, 0.008, 8.232], [-7.941, 0.008, 8.232], [-4.764, 0.008, 8.232], [-1.588, 0.008, 8.232], [-20.646, 0.008, 8.232], [-17.469, 1.957, 8.232], [-14.293, 1.957, 8.232], [-11.117, 1.957, 8.232], [-7.941, 1.957, 8.232], [-4.764, 1.957, 8.232], [-1.588, 1.957, 8.232], [-20.646, 1.957, 8.232], [-19.036, 2.591, 9.128], [-15.904, 2.582, 9.126], [-12.705, 2.593, 9.075], [-9.505, 2.583, 9.127], [-6.376, 2.591, 9.122], [-3.18, 2.599, 9.072], [0.005, 2.594, 9.073], [-19.061, 4.54, 9.104], [-15.877, 4.533, 9.103], [-12.705, 4.541, 9.13], [-9.533, 4.534, 9.104], [-6.352, 4.538, 9.094], [-3.173, 4.543, 9.114], [-0.0, 4.539, 9.11], [-19.019, 5.177, 11.004], [-15.924, 5.156, 10.992], [-12.704, 5.171, 11.033], [-9.488, 5.157, 10.995], [-6.399, 5.171, 10.991], [-3.19, 5.171, 11.029], [0.019, 5.167, 11.002], [-19.039, 1.949, 10.986], [-15.91, 1.935, 10.993], [-12.704, 1.947, 10.994], [-9.496, 1.935, 10.996], [-6.378, 1.941, 10.981], [-3.172, 1.942, 10.98], [-0.002, 1.941, 10.984], [-17.48, 2.629, 12.13], [-14.334, 2.726, 11.607], [-11.072, 2.724, 11.607], [-7.921, 2.632, 12.132], [-4.796, 2.728, 11.58], [-1.591, 2.737, 11.654], [-20.617, 2.728, 11.619], [-17.474, 4.551, 11.886], [-14.3, 4.554, 11.92], [-11.109, 4.552, 11.923], [-7.935, 4.547, 11.882], [-4.778, 4.544, 11.849], [-1.583, 4.563, 11.852], [-20.645, 4.556, 11.892], [-19.21, 4.752, 14.176], [-15.961, 5.41, 14.078], [-28.221, 4.86, 14.185], [-23.16, 5.31, 14.304], [-34.921, 4.233, 14.254], [-31.596, 5.34, 14.092], [-20.184, 6.353, 18.173], [-16.44, 3.452, 18.074], [-27.538, 6.302, 18.228], [-23.9, 3.522, 18.154], [-34.956, 6.291, 18.174], [-31.232, 3.435, 18.052], [-20.097, 3.621, 22.034], [-16.391, 6.208, 22.034], [-27.508, 3.621, 22.034], [-23.803, 6.208, 22.034], [-34.919, 3.621, 22.034], [-31.214, 6.208, 22.034], [-20.097, 6.208, 25.783], [-16.391, 3.621, 25.783], [-27.508, 6.208, 25.783], [-23.803, 3.621, 25.783], [-34.92, 6.208, 25.783], [-31.214, 3.621, 25.783]]}, "work_of_adhesion_is_capped": "The calculated work to part is larger than the metal's own work of cohesion, so the work of adhesion is the latter. The work to part is the interface's, and a margin of under about 0.1 J/m² doesn't settle which would break first.", "notes_on_the_results": {"warnings": ["The first layer's atoms have moved sideways against one another by 1.1 Å in rms, so that layer has turned or rearranged under the rest of the film, and the results are for that structure. In PET-MAD this placing takes 0.84 J/m² to part, against a median of 0.83 for all 16.", "The ceramic's highest atom, from which the height is taken, is one Ga that stands 0.30 Å higher than the top of the bare face. It needn't have risen alone."]}, "run_times": ["search of a film's placings with PET-MAD (108 atoms): 66 s on 16 vCPUs (AMD EPYC).", "r²SCAN+rVV10 relaxation of a slab, 5 runs (24 to 108 atoms): 56 to 215 s each on 16 vCPUs (AMD EPYC, Intel Xeon).", "r²SCAN+rVV10 levels of a slab (108 atoms): 83 s on 16 vCPUs (AMD EPYC)."]}